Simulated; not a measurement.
{"formula": "K3NaTh2O6", "space_group": "C2/c", "property": "phonon spectrum", "method": {"name": "harmonic phonons by finite displacements in r²SCAN", "program": "The DFT code for the forces and phonopy 4.13 for the interpolation, with our own scripts for the force constants and sums", "known_error": "In our tests of r²SCAN on insulators without moments, the highest optical frequency at Γ, without any longitudinal shift, was typically 1.3% from the measured one (91 crystals) and the entropy at 298 K 1.2% (62), with nine in ten within about 6 and 4%, but one soft polar mode was 30% too low."}, "notes": ["The force constants are from frozen waves at 6 distinct wavevectors, on a superlattice that is at least 12 Å across.", "The LO–TO splitting is from Born charges and ε∞ found by perturbation theory with r²SCAN.", "The sums over the modes are given whether or not the crystal survives to each temperature, and leave out anharmonicity and thermal expansion.", "An instability between the calculated wavevectors could be missed, as could a weak one to a uniform strain.", "The Debye temperature is that of a Debye spectrum with the same mean frequency, and can lie far from the usual one, which rests on the sound waves.", "The dispersion's lines are in the reciprocal axes of the conventional cell, and run from Γ up to the wave that doubles the primitive cell. A point with * is interpolated, which is least sure for the lowest branches, and can make a real mode imaginary. At ζ = 0 the longitudinal modes have their shift for that direction.", "Wavevectors q are in the reciprocal axes of the conventional cell. After ≡ comes the shortest equivalent one.", "The vibrations are calculated without spin–orbit coupling, which can shift them with such heavy atoms.", "The remaining notes are on the crystal's structure and ground state.", "The gap in r²SCAN is typically 20 to 30% too narrow, by our tests.", "With spin–orbit coupling a gap in r²SCAN is usually too narrow, so it needn't be nearer the real one than the gap without."], "values": {"has_imaginary_modes": false, "highest_frequency_cm-1": 561, "optical_frequencies_at_gamma_cm-1": [40, 42, 65, 69, 79, 79, 80, 87, 94, 99, 114, 116, 121, 126, 127, 136, 139, 145, 147, 148, 149, 153, 158, 160, 160, 165, 170, 181, 181, 185, 188, 188, 190, 195, 199, 204, 206, 216, 223, 251, 251, 252, 253, 287, 292, 293, 298, 310, 311, 313, 315, 322, 324, 326, 327, 342, 342, 346, 346, 363, 368, 368, 369, 370, 495, 498, 503, 558, 558], "frequencies_at_zone_boundary_cm-1": {"q = (0, 0, 1/2)": [26, 26, 27, 27, 54, 54, 68, 68, 79, 79, 91, 91, 110, 110, 116, 116, 133, 133, 134, 134, 145, 145, 149, 149, 154, 154, 159, 159, 171, 171, 182, 182, 184, 184, 188, 188, 201, 201, 207, 207, 232, 232, 251, 251, 252, 252, 293, 293, 294, 294, 309, 309, 316, 316, 321, 321, 328, 328, 340, 340, 347, 347, 368, 368, 369, 369, 496, 496, 502, 502, 558, 558], "q = (1, 0, 0) ≡ (0, 1, 0)": [48, 58, 62, 64, 68, 77, 85, 89, 89, 91, 96, 100, 108, 110, 110, 115, 119, 121, 126, 131, 132, 132, 136, 142, 147, 150, 157, 159, 166, 169, 170, 173, 177, 179, 184, 186, 199, 201, 207, 211, 218, 222, 244, 245, 252, 256, 294, 295, 296, 304, 305, 308, 315, 316, 320, 325, 344, 350, 352, 356, 358, 359, 372, 374, 413, 421, 428, 435, 541, 546, 557, 559], "q = (1/2, 1/2, 0)": [49, 60, 61, 63, 67, 74, 83, 87, 89, 93, 93, 99, 110, 110, 111, 112, 121, 123, 128, 128, 134, 136, 138, 144, 147, 151, 157, 157, 158, 165, 169, 173, 179, 183, 184, 190, 202, 202, 208, 209, 218, 219, 241, 243, 255, 259, 292, 294, 300, 300, 305, 306, 313, 314, 324, 327, 345, 348, 352, 355, 355, 361, 371, 382, 407, 418, 429, 439, 539, 548, 556, 559], "q = (1/2, 1/2, 1/2)": [55, 56, 60, 61, 63, 78, 80, 88, 89, 90, 96, 99, 103, 110, 112, 119, 119, 125, 129, 131, 134, 136, 137, 144, 147, 150, 155, 159, 161, 167, 168, 172, 178, 183, 185, 190, 198, 203, 208, 211, 214, 223, 240, 243, 256, 257, 293, 294, 296, 306, 306, 308, 314, 314, 320, 327, 346, 347, 351, 355, 356, 358, 374, 381, 407, 417, 431, 437, 542, 545, 555, 560], "q = (1, 0, 1/2) ≡ (0, 1, 1/2)": [56, 56, 62, 62, 71, 71, 88, 88, 90, 90, 95, 95, 110, 110, 112, 112, 120, 120, 128, 128, 135, 135, 138, 138, 149, 149, 159, 159, 168, 168, 172, 172, 177, 177, 186, 186, 198, 198, 209, 209, 220, 220, 245, 245, 255, 255, 294, 294, 301, 301, 304, 304, 315, 315, 325, 325, 348, 348, 354, 354, 356, 356, 373, 373, 416, 416, 432, 432, 544, 544, 557, 557]}, "dispersion_cm-1": {"(ζ, 0, 0)": {"ζ = 0": [0, 0, 0, 40, 42, 65, 69, 79, 80, 80, 87, 94, 100, 114, 116, 121, 126, 127, 137, 140, 145, 147, 149, 151, 153, 158, 160, 165, 165, 170, 181, 181, 185, 188, 188, 190, 195, 199, 204, 206, 216, 224, 251, 252, 253, 282, 287, 292, 293, 298, 310, 311, 315, 320, 324, 326, 327, 342, 342, 346, 346, 362, 368, 368, 369, 370, 495, 498, 503, 534, 558, 558], "ζ = 1/2*": [54, 59, 59, 66, 67, 72, 80, 86, 89, 90, 95, 95, 102, 105, 110, 115, 122, 123, 127, 128, 130, 136, 139, 149, 153, 153, 156, 161, 163, 164, 170, 172, 177, 183, 187, 187, 201, 203, 207, 211, 217, 220, 245, 246, 253, 254, 291, 291, 295, 299, 310, 310, 314, 315, 316, 319, 342, 345, 349, 359, 369, 371, 380, 385, 390, 403, 436, 443, 540, 548, 557, 558], "ζ = 1": [48, 58, 62, 64, 68, 77, 85, 89, 89, 91, 96, 100, 108, 110, 110, 115, 119, 121, 126, 131, 132, 132, 136, 142, 147, 150, 157, 159, 166, 169, 170, 173, 177, 179, 184, 186, 199, 201, 207, 211, 218, 222, 244, 245, 252, 256, 294, 295, 296, 304, 305, 308, 315, 316, 320, 325, 344, 350, 352, 356, 358, 359, 372, 374, 413, 421, 428, 435, 541, 546, 557, 559]}, "(0, ζ, 0)": {"ζ = 0": [0, 0, 0, 40, 42, 65, 70, 79, 79, 80, 88, 93, 99, 114, 116, 121, 126, 127, 136, 139, 145, 148, 149, 153, 153, 158, 160, 160, 165, 172, 181, 181, 185, 188, 188, 190, 195, 199, 204, 206, 216, 223, 251, 251, 253, 280, 287, 292, 293, 301, 311, 313, 315, 322, 324, 326, 326, 342, 342, 346, 346, 363, 368, 368, 369, 370, 495, 498, 503, 534, 558, 558], "ζ = 1/2*": [30, 36, 49, 71, 71, 73, 76, 77, 81, 84, 96, 96, 101, 102, 112, 115, 116, 128, 130, 136, 138, 142, 143, 145, 152, 153, 155, 166, 167, 170, 171, 175, 181, 183, 186, 188, 199, 201, 205, 207, 218, 222, 247, 250, 254, 259, 295, 296, 303, 305, 305, 314, 319, 320, 321, 321, 344, 344, 350, 350, 355, 357, 365, 371, 383, 386, 470, 473, 516, 544, 558, 561], "ζ = 1": [48, 58, 62, 64, 68, 77, 85, 89, 89, 91, 96, 100, 108, 110, 110, 115, 119, 121, 126, 131, 132, 132, 136, 142, 147, 150, 157, 159, 166, 169, 170, 173, 177, 179, 184, 186, 199, 201, 207, 211, 218, 222, 244, 245, 252, 256, 294, 295, 296, 304, 305, 308, 315, 316, 320, 325, 344, 350, 352, 356, 358, 359, 372, 374, 413, 421, 428, 435, 541, 546, 557, 559]}, "(0, 0, ζ)": {"ζ = 0": [0, 0, 0, 40, 42, 65, 69, 79, 79, 80, 87, 93, 107, 114, 116, 121, 126, 127, 137, 139, 145, 147, 148, 149, 153, 158, 160, 160, 165, 170, 181, 183, 185, 188, 189, 190, 195, 204, 206, 207, 216, 245, 251, 252, 253, 254, 287, 292, 293, 298, 310, 311, 313, 315, 322, 324, 326, 327, 342, 342, 346, 346, 368, 368, 368, 370, 495, 498, 499, 503, 558, 558], "ζ = 1/4*": [14, 14, 28, 36, 37, 66, 69, 73, 79, 79, 88, 93, 108, 113, 114, 119, 129, 130, 136, 137, 146, 146, 147, 150, 153, 158, 158, 161, 165, 173, 181, 182, 184, 187, 188, 189, 198, 203, 207, 207, 221, 242, 251, 252, 252, 253, 289, 293, 293, 297, 309, 311, 313, 317, 321, 324, 326, 328, 340, 343, 345, 347, 367, 368, 369, 370, 495, 497, 500, 503, 558, 558], "ζ = 1/2": [26, 26, 27, 27, 54, 54, 68, 68, 79, 79, 91, 91, 110, 110, 116, 116, 133, 133, 134, 134, 145, 145, 149, 149, 154, 154, 159, 159, 171, 171, 182, 182, 184, 184, 188, 188, 201, 201, 207, 207, 232, 232, 251, 251, 252, 252, 293, 293, 294, 294, 309, 309, 316, 316, 321, 321, 328, 328, 340, 340, 347, 347, 368, 368, 369, 369, 496, 496, 502, 502, 558, 558]}}, "density_of_states": {"bin_width_cm-1": 40, "percent_of_modes": [1, 9, 14, 15, 13, 7, 6, 12, 9, 6, 2, 1, 1, 5, 0]}, "mean_frequency_cm-1": 229, "mean_frequency_by_element_cm-1": {"K": 133, "Na": 153, "Th": 129, "O": 323}, "debye_temperature_of_the_mean_frequency_K": 439, "widest_gap_cm-1": 0, "zero_point_energy_meV_per_atom": 42.6, "vibrational_free_energy_meV_per_atom": {"50 K": 42, "100 K": 39, "200 K": 24, "298 K": -1, "600 K": -118, "1000 K": -332}, "vibrational_entropy_J_per_K_mol_atoms": {"50 K": 2.8, "100 K": 8.9, "200 K": 20.2, "298 K": 28.5, "600 K": 44.8, "1000 K": 57.3}, "isochoric_heat_capacity_J_per_K_mol_atoms": {"50 K": 5.5, "100 K": 12.5, "200 K": 19.5, "298 K": 22.1, "600 K": 24.1, "1000 K": 24.6}, "isochoric_specific_heat_at_298_K_J_per_g_K": 0.378, "mean_on_site_force_constant_N_per_m": {"K": 46, "Na": 35, "Th": 331, "O": 110}, "rms_displacement_along_one_axis_at_298_K_Å": {"K": 0.128, "Na": 0.136, "Th": 0.076, "O": 0.101}, "rms_displacement_along_one_axis_at_0_K_Å": {"K": 0.061, "Na": 0.072, "Th": 0.029, "O": 0.062}, "rms_displacement_by_axis_at_298_K_Å": {"K": {"a": 0.131, "b": 0.138, "c": 0.115}, "Na": {"a": 0.126, "b": 0.126, "c": 0.152}, "Th": {"a": 0.071, "b": 0.072, "c": 0.085}, "O": {"a": 0.102, "b": 0.102, "c": 0.1}}}, "structure": {"cell": {"a": 6.292, "b": 10.904, "c": 12.613, "beta": 99.54}, "sites": [["K", "4c", 0.25, 0.25, 0], ["K", "8f", 0.2326, 0.0776, 0.4998], ["Na", "4e", 0, 0.9164, 0.25], ["Th", "4e", 0, 0.2506, 0.25], ["Th", "4e", 0, 0.5833, 0.25], ["O", "8f", 0.0991, 0.4166, 0.1517], ["O", "8f", 0.151, 0.2671, 0.6521], ["O", "8f", 0.1503, 0.0995, 0.1527]], "relaxed_in": "r²SCAN", "starting_structure": "a measured one from the Crystallography Open Database"}, "ground_state": {"method": "r²SCAN", "program": "dft", "energy_above_hull_meV_per_atom": 3, "magnetic_order": "none"}, "notes_on_the_results": {"notes": ["The optical frequencies at Γ are without the shift of the longitudinal modes, which takes none above the highest.", "The zone's boundary is listed only where a wave doubles the cell. The softest mode there has 70% of its kinetic energy on Th, 13% on K and 13% on O.", "The spectrum has no gap wider than 6 cm⁻¹."]}, "run_times": {"this_property": ["r²SCAN single point (24 atoms, 32 k-points): 32 s on 4 vCPUs (AMD EPYC).", "r²SCAN single point, 174 runs: from 6 s (24 atoms, 32 k-points) to 32 s (48 atoms, 16 k-points) on 16 vCPUs, summing to 64 min.", "r²SCAN DFPT permittivity and Born charges with their ground state (24 atoms, 30 k-points, further k-points of its own for the field's response): 28 s on 16 vCPUs (AMD EPYC).", "phonopy, phonon spectrum and thermal properties from given force constants (24 atoms): 11 s on 4 vCPUs (AMD EPYC).", "phonopy, phonon density of states from given force constants (24 atoms): 5 s on 4 vCPUs (AMD EPYC).", "phonopy, phonon dispersion from given force constants (24 atoms): 2 s on 4 vCPUs (AMD EPYC).", "Together these used 17 vCPU-hours."]}}